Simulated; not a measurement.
{"formula": "ZrTaC2", "space_group": "P4/mmm", "property": "relaxed structure and formation energy", "method": {"name": "r²SCAN", "program": "dft", "known_error": "On alloys and other crystals with few anions or none in our tests, it missed measured formation enthalpies by 0.05 eV per atom and volumes by 1.5% on average. Its competing phases and elements may have used one too. Put on one zero, their energies agreed within 0.13 meV per atom in nine of ten, but about one magnetic run in fifty ended in another state."}, "notes": ["A learned potential took the relaxation's first steps, and DFT finished it. No distortion of lower symmetry was looked for, except any that an order of spins or orbitals brings, so the crystal may be unstable against one.", "The values with spin–orbit coupling rest on a further run, with no atom moved. All the others leave it out.", "The hull is built from a list of measured and predicted phases of these elements, in the same method. Most of those were relaxed by a learned potential and then loosely by DFT, which in a few left the potential's cell as it was.", "In our tests the cohesive energies of 22 transition metals missed by 0.4 eV per atom on average, and a compound carries its elements' errors in proportion.", "The states at the Fermi level are averaged over about 0.1 eV.", "A label such as C1 counts that element's sites, in the structure's order.", "The formation energy is relative to ω-Zr (lower in r²SCAN than its usual form), bcc Ta and graphite."], "values": {"formation_energy_eV_per_atom": -0.848, "energy_above_hull_meV_per_atom": 49, "cohesive_energy_eV_per_atom": 8.07, "band_gap_eV": 0.0, "states_at_fermi_level_per_eV_per_atom": 0.27, "unenhanced_sommerfeld_coefficient_mJ_per_K2_per_mol_of_atoms": 0.64, "density_g_per_cm3": 10.27, "volume_Å3_per_atom": 11.97, "magnetic_order": "none", "formation_energy_with_spin_orbit_eV_per_atom": -0.844, "band_gap_with_spin_orbit_eV": 0.0, "states_at_fermi_level_with_spin_orbit_per_eV_per_atom": 0.27, "dimensions_of_bonding": 3, "is_polar": false, "nearest_neighbours_Å": {"Ta–C": 2.28, "Zr–C": 2.28}, "neighbours": {"Zr": "6 C (2 at 2.28 and 4 at 2.29 Å), 8 Ta at 3.23 Å and 4 Zr at 3.24 Å [ZrC₆ octahedron]", "Ta": "6 C (2 at 2.28 and 4 at 2.29 Å), 8 Zr at 3.23 Å and 4 Ta at 3.24 Å [TaC₆ octahedron]", "C1": "2 Zr at 2.28 Å and 4 Ta at 2.29 Å", "C2": "2 Ta at 2.28 Å and 4 Zr at 2.29 Å"}, "lowest_mixture_of_other_formulas": [{"formula": "Zr2TaC3", "space_group": "C2/m", "share_of_atoms": 0.667, "formation_energy_eV_per_atom": -0.94, "structure_is_from": "our own calculations"}, {"formula": "ZrTa5C6", "space_group": "C2/m", "share_of_atoms": 0.333, "formation_energy_eV_per_atom": -0.756, "structure_is_from": "Alexandria"}], "energy_above_that_mixture_meV_per_atom": 30}, "structure": {"cell": {"a": 3.239, "c": 4.565}, "sites": [["Zr", "1a", 0, 0, 0], ["Ta", "1d", 0.5, 0.5, 0.5], ["C", "1b", 0, 0, 0.5], ["C", "1c", 0.5, 0.5, 0]], "relaxed_in": "r²SCAN", "before_relaxation": {"source": "a calculated one from the Open Quantum Materials Database", "space_group": "P4/mmm", "cell": {"a": 3.248, "c": 4.578}, "sites": [["Zr", "1a", 0, 0, 0], ["Ta", "1d", 0.5, 0.5, 0.5], ["C", "1b", 0, 0, 0.5], ["C", "1c", 0.5, 0.5, 0]]}}, "notes_on_the_results": {"notes": ["Through its 6 C, Zr shares edges with 4 Zr and 8 Ta, and corners with 6 Zr (Zr–C–Zr 180°). Through its 6 C, Ta shares edges with 8 Zr and 4 Ta, and corners with 6 Ta (Ta–C–Ta 180°).", "The crystal lies 49 meV per atom above another structure of this formula, one from the Materials Project in space group R-3m. That structure has a formation energy of −0.897 eV per atom and 12.0 Å³ per atom, and is listed with 4 atoms in its primitive cell. On its own mesh of k-points, that structure's gap is zero in r²SCAN.", "No lower state came from starting with parallel spins."]}, "run_times": {"relaxation_and_ground_state": ["The learned potential PET-MAD, first guess at the structure, which DFT may not use (4 atoms): 14 s on 4 vCPUs (AMD EPYC).", "r²SCAN single point, 4 runs (4 atoms): from 5 s (245 k-points, spin-polarised) to 7 s (640 k-points, spin-polarised, light settings) on 4 vCPUs (AMD EPYC), summing to 24 s.", "r²SCAN relaxation (4 atoms, 768 k-points, 6 steps): 9 s on 4 vCPUs (AMD EPYC).", "r²SCAN relaxation (4 atoms, 4,356 k-points, 6 steps): 10 s on 16 vCPUs (AMD EPYC).", "r²SCAN single point with band energies (4 atoms, 864 k-points, bands at 356 k-points): 11 s on 4 vCPUs (AMD EPYC).", "r²SCAN single point with density of states (4 atoms, 2,916 k-points): 10 s on 4 vCPUs (AMD EPYC).", "r²SCAN+SOC single point with density of states (4 atoms, 2,916 k-points): 11 s on 16 vCPUs (AMD EPYC).", "Together these used 10 vCPU-minutes."]}}